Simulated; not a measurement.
{"formula": "AcFeO3", "space_group": "Pm-3m", "property": "relaxed structure and formation energy", "method": {"name": "r²SCAN+U (U = 2.5 eV on Fe)", "program": "dft", "known_error": "On oxides and halides with a U in our tests, it missed measured formation enthalpies by 0.03 eV per atom and volumes by 1% on average."}, "notes": ["A learned potential took the relaxation's first steps, and DFT finished it. No distortion of lower symmetry was looked for, except any that an order of spins or orbitals brings, so the crystal may be unstable against one.", "The values with spin–orbit coupling rest on a further run, with no atom moved and the spins started along c. All the others leave it out.", "The hull is built from a list of measured and predicted phases of these elements, in the same method. Most of those were relaxed by a learned potential and then loosely by DFT, which in a few left the potential's cell as it was.", "The energies of the metals with a U, and of O₂, F₂ and Cl₂, each have a shift that is fitted to measured formation enthalpies.", "The formation energy is relative to Fe's fitted energy, fcc Ac and O₂'s fitted energy.", "The relaxed crystal is itself among the listed phases, one from the Materials Project.", "Actinium has no stable isotope, so this crystal is radioactive.", "Its gap is called direct or indirect in the zone of the magnetic cell, which is twice as large as the crystal's primitive cell and folds its bands.", "In our tests on oxides, the gap in r²SCAN with a U missed measured ones by 0.5 eV on average, and was about as often too wide as too narrow.", "r²SCAN+U can choose the wrong magnetic order, or give one to a crystal that really has none."], "values": {"formation_energy_eV_per_atom": -2.84, "energy_above_hull_meV_per_atom": 9, "band_gap_eV": 2.75, "gap_is_direct": false, "least_direct_gap_eV": 2.88, "density_g_per_cm3": 8.71, "volume_Å3_per_atom": 12.61, "magnetic_order": "antiferromagnetic", "kind_of_order_is_decided_in_this_method": true, "net_moment_μB_per_formula_unit": 0.0, "formation_energy_with_spin_orbit_eV_per_atom": -2.834, "band_gap_with_spin_orbit_eV": 2.74, "dimensions_of_bonding": 3, "is_polar": false, "nearest_neighbours_Å": {"Fe–O": 1.99, "Ac–O": 2.81}, "neighbours": {"Fe": "6 O at 1.99 Å [FeO₆ octahedron]", "Ac": "12 O at 2.81 Å [AcO₁₂ cuboctahedron]", "O": "2 Fe at 1.99 Å (180° apart) and 4 Ac at 2.81 Å"}, "shortest_distances_of_other_pairs_Å": {"Fe–Ac": 3.45, "Fe–Fe": 3.98, "Ac–Ac": 3.98}, "lowest_mixture_of_other_formulas": [{"formula": "Ac3FeO6", "space_group": "Cmc2_1", "share_of_atoms": 0.667, "formation_energy_eV_per_atom": -3.248, "structure_is_by_analogy": true}, {"formula": "Fe2O3", "space_group": "R-3c", "share_of_atoms": 0.333, "formation_energy_eV_per_atom": -1.703, "structure_is_from": "the Materials Project"}], "energy_above_that_mixture_meV_per_atom": -107}, "structure": {"cell": {"a": 3.981}, "sites": [["Fe", "1a", 0, 0, 0], ["Ac", "1b", 0.5, 0.5, 0.5], ["O", "3d", 0.5, 0, 0]], "relaxed_in": "r²SCAN+U (U = 2.5 eV on Fe)", "before_relaxation": {"source": "a calculated one from the Materials Project", "space_group": "Pm-3m", "cell": {"a": 3.954}, "sites": [["Fe", "1a", 0, 0, 0], ["Ac", "1b", 0.5, 0.5, 0.5], ["O", "3d", 0.5, 0, 0]]}}, "notes_on_the_results": {"notes": ["Through its 6 O, Fe shares faces with 8 Ac, and corners with 6 Fe (Fe–O–Fe 180°). Through its 12 O, Ac shares faces with 8 Fe and 6 Ac, and corners with 12 Ac.", "The crystal lies 9 meV per atom above another structure of this formula, one built by analogy with a form of PrFeO₃, in space group Pnma. That structure has a formation energy of −2.850 eV per atom and 12.8 Å³ per atom, and is listed with 20 atoms in its primitive cell. On its own mesh of k-points, that structure's gap is 2.8 eV in r²SCAN+U (a full calculation may find another magnetic order, and a gap that differs by about 1 eV).", "Occupations of the d shells' natural orbitals, out of 1 for each spin, with U = 2.5 eV on Fe: Fe, majority 1.00 × 3, 0.99 × 2 and minority 0.29 × 2, 0.09 × 3."]}, "run_times": {"relaxation_and_ground_state": ["r²SCAN+U single point, 12 runs: from 4 s (5 atoms, 250 k-points, light settings) to 28 s (10 atoms, 250 k-points, spin-polarised, light settings) on 4 vCPUs, summing to 2.9 min.", "r²SCAN+U relaxation, 2 runs (spin-polarised, 4 steps): 11 s (5 atoms, 250 k-points) and 29 s (10 atoms, 4×4×4 k-mesh) on 4 vCPUs (Intel Xeon).", "r²SCAN+U single point with band energies, 3 runs (10 atoms, spin-polarised): from 5 s (4×4×4 k-mesh, bands at 9 k-points) to 18 s (7×7×7 k-mesh, bands at 21 k-points) on 4 vCPUs, summing to 32 s.", "r²SCAN+U+SOC single point with band energies (10 atoms, 4×4×4 k-mesh, bands at 9 k-points): 56 s on 4 vCPUs (AMD EPYC 9R45).", "Together these used 20 vCPU-minutes."]}}